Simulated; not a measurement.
{"formula": "Mg4ZnTa3N8", "space_group": "R-3m", "property": "electric field gradients and quadrupole couplings", "method": {"name": "r²SCAN", "program": "dft", "known_error": "In our tests on 74 crystals, 83 quadrupole couplings of various elements lay typically 10% from the measured ones, and within 25% four times in five, though small ones can be far off."}, "notes": ["The gradients are for atoms at rest. Vzz is the tensor's principal value of largest size. A coupling is the size of eQVzz/h, for the isotope's tabulated quadrupole moment Q (Stone, IAEA, INDC(NDS)-0833, 2021). A site's number counts its element's sites in the structure's order.", "Spin–orbit coupling is left out, which can move the gradients at and beside Ta. In our tests it moved some heavy elements' by next to nothing, and Bi's in Bi₂Se₃ by over half."], "caution": "Some of these results are doubtful; see the notes after them.", "values": {"sites": {"Mg1": {"Vzz_1e21_V_per_m2": -0.09, "asymmetry": 0.0, "isotope": "25Mg", "quadrupole_coupling_size_MHz": 0.433, "highest_NQR_line_MHz": 0.13}, "Mg2": {"Vzz_1e21_V_per_m2": -0.11, "asymmetry": 0.82, "isotope": "25Mg", "quadrupole_coupling_size_MHz": 0.533, "highest_NQR_line_MHz": 0.145}, "Zn": {"Vzz_1e21_V_per_m2": 0.7, "asymmetry": 0.0, "isotope": "67Zn", "quadrupole_coupling_size_MHz": 2.06, "highest_NQR_line_MHz": 0.617}, "Ta": {"Vzz_1e21_V_per_m2": 10.1, "asymmetry": 0.48, "isotope": "181Ta", "quadrupole_coupling_size_MHz": 773, "highest_NQR_line_MHz": 162}, "N1": {"Vzz_1e21_V_per_m2": -0.27, "asymmetry": 0.0, "Vzz_axis": "along c", "isotope": "14N", "quadrupole_coupling_size_MHz": 0.135, "highest_NQR_line_MHz": 0.101}, "N2": {"Vzz_1e21_V_per_m2": 0.29, "asymmetry": 0.36, "Vzz_axis": "towards a neighbouring Zn", "isotope": "14N", "quadrupole_coupling_size_MHz": 0.145, "highest_NQR_line_MHz": 0.122}}}, "structure": {"cell": {"a": 6.154, "c": 15.188}, "sites": [["Mg", "3a", 0, 0, 0], ["Mg", "9e", 0.5, 0, 0], ["Zn", "3b", 0, 0, 0.5], ["Ta", "9d", 0.5, 0, 0.5], ["N", "6c", 0, 0, 0.2462], ["N", "18h", 0.1603, 0.8397, 0.0879]], "relaxed_in": "r²SCAN", "starting_structure": "a calculated one from the Alexandria database"}, "ground_state": {"method": "r²SCAN", "program": "dft", "energy_above_hull_meV_per_atom": 76, "magnetic_order": "none"}, "notes_on_the_results": {"notes": ["By Löwdin's projections, N1's p orbital along the axis of Vzz holds 1.53 electrons, and the two across it 1.50 each on average; N2's p orbital along the axis of Vzz holds 1.56 electrons, and the two across it 1.53 each on average. These counts move charge from anions to cations, so they compare only between sites with like neighbours, and to about 0.03 electron. In our tests an imbalance of under 0.2 electron followed the gradient poorly.", "At Mg1, Mg2, Zn and Ta, a coarser mesh of k-points may change the gradient by up to a quarter, or by 0.04 × 10²¹ V/m² where it is small.", "Where the asymmetry is near 1, Vzz's sign and axis say little.", "The remaining notes are on the crystal's structure and ground state.", "The ground state's Fermi level lies about 0.7 eV above a gap of about 0.7 eV, with 1 electron between them for every 16 atoms."]}, "run_times": {"this_property": ["r²SCAN single point with electric field gradients (16 atoms, 11×11×11 k-mesh): 11 s on 16 vCPUs (AMD EPYC).", "r²SCAN single point with electric field gradients (16 atoms, 8×8×8 k-mesh): 17 s on 4 vCPUs (AMD EPYC).", "r²SCAN single point (16 atoms, 11×11×11 k-mesh): 17 s on 16 vCPUs (AMD EPYC).", "Together these used 8.6 vCPU-minutes."]}}